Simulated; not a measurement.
{"title": "Selective deposition: MoO₂Cl₂ [dichlorodioxomolybdenum] on a layer of the inhibitor aniline on bare Ru(0001)", "layer": {"each_molecule_binds_by": "aniline → C₆H₆N* + ½ H₂", "molecules_in_the_full_cell": 3, "molecules_per_nm2": 1.9, "note": "The layer is taken as given here, whether or not it would form and last at a process's temperature."}, "notation": "A star marks what is bound to the surface, and an inhibitor's group is written as its formula in square brackets.", "series": [{"series": "Selective deposition: MoO₂Cl₂ [dichlorodioxomolybdenum] on a layer of aniline on each surface", "what_changes": "the surface"}, {"series": "Selective deposition: each precursor on a layer of aniline on bare Ru(0001)", "what_changes": "the precursor"}, {"series": "Selective deposition: MoO₂Cl₂ [dichlorodioxomolybdenum] on a layer of each inhibitor on bare Ru(0001)", "what_changes": "the inhibitor"}], "method": {"slab": "The slab was cut from the bulk crystal, with 4 atomic layers. The lowest 2 are held at the bulk's places. Its pattern was then repeated in a wider cell. Learned potentials proposed the layer's packing. For this record DFT relaxed all but the 50 held atoms of the slab's 139 (Ru₁₀₀C₁₈H₁₈N₃), in a periodic cell of 13.49 by 13.49 Å at 120° (1.57 nm²) that is 22.5 Å high. Those atoms and that height are the full layer's.", "dft": "Plane-wave PAW DFT, with a cutoff of 540 eV (around which the plane waves fade out), a 2×2 mesh of k-points shifted from Γ by 0.5 and 0.5 of a step, Gaussian smearing of 0.2 eV and a dipole correction. Each gas is one molecule in a box, at the same cutoff. Structures were converged on r²SCAN+rVV10's own forces, to 0.05 eV/Å, or at worst 0.1, unless a doubt says otherwise, by our optimiser, in which a learned potential only chooses the next point. Each energy is then a single point with a search for lower electronic states, magnetic ones included. The values in optB88-vdW and rev-vdW-DF2 are such single points on r²SCAN+rVV10's structures, and not those methods' own minima or saddles.", "search": "The structures were proposed by the potential PET-MAD (PET-MAD-S 1.6, learned from r²SCAN without spin), with D3(BJ) added. For binding, the whole precursor was dropped on the layer from up to 32 starts, and the lowest were briefly annealed with the layer. A reaction's own start counts as bound too, unless the potential's way in to it has a hump that would hinder it. A lower start behind such a hump is noted, or listed as a reaction if it binds by over 1.8 eV. Each search's energies count from the lowest, in DFT, of a few forms of the layer alone, among them any lower one that it had itself made. These reactions were searched, unless a note says otherwise: the sort that is fastest on the clean face and up to two others, at the roomiest places that the layer leaves, and the likeliest of a few sorts of attack on the inhibitor. For each, the precursor was lowered into the layer from up to 32 starts, held with its bonds half made, and annealed. The lowest structures were climbed to saddles, or scanned along those bonds. Where the top was low, the precursor was also drawn back out by stages, to look for a higher point on its way in. DFT then converged the best path's top and its products, but didn't follow the path between them. A saddle has a negative curvature in DFT along the reacting bonds, and may have soft unstable motions besides. Where none was reached, the top is a structure that springs held, without the springs' energy, which can lie above or below the true saddle. Where the way in has a top too, the values are for the one whose free energy at 500 K is estimated to be higher, and each rate takes whichever is higher by its own method and temperature. A second learned potential also annealed some of the best structures, and its structure is used where DFT found that clearly lower. A lower pose or path, or another reaction altogether, may exist.", "states": "All of these are r²SCAN+rVV10's, unless a key names another method. An atom's number is its place in the cell, and a bonded neighbour is any atom within about 1.3 times the sum of the covalent radii, which at a saddle can be a mere contact. Energies count from the surface before the step, with any arriving gas far away. The dipole is the whole cell's, and is positive where its positive end is on top. The room above a site is the mean distance to the inhibitors' nearest heavy atom from points 1.5, 3 and 4.5 Å above it, each counted up to 6 Å. Positions are those of the precursor and the atoms that hold it, with the vacuum along +z.", "rates": "Rates are by transition-state theory, from each named method's energies on r²SCAN+rVV10's structures, with a value for each temperature. The spread is the range of the methods' logarithms. rev-vdW-DF2 and optB88-vdW are close kin, so their agreement shows little. Gases are ideal, with their translation, rigid rotation, symmetry number and spin. Vibrations from the clean face are r²SCAN+rVV10's harmonic ones for the same sort of state without the inhibitor, so they leave out any entropy that crowding takes. Estimated vibrations come from a rule of ours, which turns a gas's rigid motions into soft vibrations and is fitted to calculated ones, so their prefactors are only typical ones. On 919 calculated states, most of them outside that fit, it misses the free energy's thermal part by 12% on average (about 13-fold in a rate at 280 °C), and by far more with bulky ligands, so it's shifted to match a like calculated state where there is one. Every site is taken to cover 0.2 nm², to match the calculated one, to ignore its neighbours and to trap each molecule that strikes it while it's empty. Desorption follows from that by detailed balance. “At once” marks a constant over kT/h, about 10¹³ s⁻¹, where this theory fails and no spread is given. A reaction's rate is how fast an unreacted site is converted for good, if that were its only reaction. A product can fall back until its by-product leaves, or until a further step uses it up, which is assumed to take a second. Only the time that a site spends unreacted is counted, so a rate can exceed that step's. A reaction with no barrier, whose product lies below the bound molecule, is taken straight from the gas, with no wait as that molecule, so its rate is an upper limit. The rate includes the wait for a molecule, so it can't exceed the collisions, and methods that all reach that limit may still differ on the barrier. Tunnelling, other conformers and a weakly bound molecule's free gliding are left out, so the spread isn't the whole error. These are single steps on an ideal face, and not rates of growth."}, "known_errors": ["This method's transition states missed our check against measurements: r²SCAN+rVV10 put 18 of 19, mostly of small molecules on silicon and metals, lower against the gas than experiments do, and was off by 0.38 eV on average (76% of their mean size, or 3.7 decades in a rate at 250 °C), and rev-vdW-DF2 by 0.30 eV (59%). A second check judged r²SCAN+rVV10's mean errors by pass marks that we fixed beforehand. Its measurements are mostly of small molecules, and its desorptions mostly of weakly bound ones, near 200 K. The 55 free-energy barriers to desorption from metals were 22% off, mostly too high, which passes, but is no better than guessing one value for all (rev-vdW-DF2 was 30% off, mostly too low, and misses). Without Au and Ag r²SCAN+rVV10's error is 32%, which would miss. The 31 on bare oxides and graphite were 18% off, which passes (rev-vdW-DF2 was 29% off, and misses). The 20 prefactors of desorption were 1.5 decades off, mostly too high, which only just passes, but is no better than guessing one value for all. The 16 free-energy barriers to a first reaction on metals were 26% off, mostly too low, which misses (rev-vdW-DF2 was 26% off, mostly too low, and misses). The 14 free-energy barriers to a layer's decomposition on metals were 51% off, mostly too high, which misses, and is no better than guessing one value for all (rev-vdW-DF2 was 50% off, and misses). The worst was four times too high, in a perfect layer that left its fragments no free site, and 3 more layers gave no value. The 10 chances that a precursor reacts at a collision were 4.2 decades off, too high in 8, which misses, and is no better than guessing one value for all (rev-vdW-DF2 was 4.0 decades off, too high in 8, and misses). About half of those references are our estimates from the dose that saturates a face, whereas the calculation is for its best site. The 12 chances that H₂ or CH₄ reacts at a collision with a metal were 1.6 decades off, too high in 12, which passes (rev-vdW-DF2 was 1.0 decades off, too high in 10, and passes). The 43 full layers' densities were 27% off, which misses. On metals the outcome was right for 42 of 43 molecules that react on heating, and 18 of 27 that leave whole, which misses. Another 5 of its slowest cases hadn't ended. No rate was checked for a precursor of Mo, Ru or Hf, on a native oxide, or for any precursor on a layer.", "The layer is one packing in a small periodic cell, on an ideal slab, and a missing molecule repeats in every cell. A real layer has a range of gaps, and boundaries and dirt, and can spread aside to make room. A co-reactant can also change it, as by hydrolysing a silane's remaining ligands. So these numbers don't say whether a real film grows. No barrier in a layer has been checked against a measurement.", "Forty cases on layers were searched again, from another seed and with twice the effort. In r²SCAN+rVV10, 76 bound states moved by 0.06 eV on average (5% of the binding), and three were lower by 0.2 to 0.9 eV. 126 reactions' tops moved by 0.15 eV (13% of their mean distance from the gas's level): 12 were lower by 0.2 to 1.3 eV, and 14 higher by 0.2 to 1.0. So the fastest rate at 250 °C moved over a hundredfold on 17 of 75 faces. Both searches share their potentials and their rules for sites, and can miss the same path.", "Outside the rates, energies are electronic ones, extrapolated to no smearing, with no zero-point, thermal or entropy terms and no spin–orbit coupling. They hold for this slab and coverage, and the slab's size wasn't varied for this case.", "These are calculated steps on ideal slabs, and no forecast of whether or where a film grows, even where the methods agree. A rule that we built on such steps called 22 of 50 published cases of selective deposition rightly (44%), where always saying “no selectivity” gets 25."], "on_the_full_layer": {"the_layer_alone": {"room_above_the_roomiest_site_Å": 3.2, "work_function_eV": 3.72, "dipole_e_Å": 1.22}, "binding": {"value": {"quantity": "adsorption energy of the whole precursor, which is negative where it binds", "eV": {"r²SCAN+rVV10": -3.25, "optB88-vdW": -2.75, "rev-vdW-DF2": -2.72}, "agreement": "The slab's 3 methods with dispersion agree on the sign, and span 0.53 eV, or 16% of r²SCAN+rVV10's value."}, "held_by": "bonding of its Mo to the face's Ru, bonding of its O to the face's Ru, bonding of its Cl to the face's Ru and hydrogen bonding of its O to an inhibitor's H", "shortest_distances_Å": {"its Mo to the face's Ru": 2.64}, "height_of_its_Mo_above_the_undisturbed_layer's_highest_heavy_atom_Å": 0.0, "bader_charge_of_the_bound_molecule_e": -1.12}, "reactions": [{"sort": "scission of its Mo–Cl bond", "equation": "MoO₂Cl₂ → MoO₂Cl* + Cl*", "outcome": "The learned potential found no barrier to the change of bonds, and DFT didn't test that.", "values": [{"quantity": "reaction energy with all the products on the surface, from the layer and the gas apart", "eV": {"r²SCAN+rVV10": -4.1, "optB88-vdW": -3.5, "rev-vdW-DF2": -3.5}, "agreement": "The slab's 3 methods with dispersion agree on the sign, and span 0.60 eV, or 15% of r²SCAN+rVV10's value."}], "states": [{"state": "the products on the surface", "energy_eV": -4.1, "lengths_Å": {"Mo140–Cl143": 3.55, "Cl143–Ru96": 2.45}, "height_of_its_Mo_above_the_undisturbed_layer's_highest_heavy_atom_Å": -0.1, "bonded_neighbours_Å": {"Ru96": "Cl143 2.45, 9 Ru at 2.56 to 2.73", "Mo140": "O142 1.79, O141 1.79, Cl144 2.31, Ru97 2.40, Ru98 2.80, Ru77 2.81", "Cl143": "Ru96 2.45, Ru76 2.51, Ru80 2.74"}, "bader_charges_e": {"Ru96": 0.13, "Mo140": 1.83, "Cl143": -0.54}, "work_function_eV": 4.21, "dipole_e_Å": 0.77}], "positions_Å": {"the products on the surface": "Ru76 5.42 12.41 12.28; Ru77 2.70 12.51 12.36; Ru80 8.07 12.48 12.29; Ru96 6.73 10.13 12.28; Ru97 4.08 10.09 12.35; Ru98 1.34 10.07 12.34; Mo140 3.08 10.68 14.45; O141 1.50 9.84 14.42; O142 2.82 12.45 14.44; Cl143 6.54 11.48 14.32; Cl144 4.12 9.96 16.38"}}, {"sort": "the reaction of a pose as DFT relaxed it", "equation": "MoO₂Cl₂ → its products* (Mo–Cl parted)", "outcome": "A pose that the learned potential had reached from the gas, with springs keeping the precursor whole, reacted as DFT relaxed it. No barrier before that pose was searched for.", "values": [{"quantity": "reaction energy with all the products on the surface, from the layer and the gas apart", "eV": {"r²SCAN+rVV10": -4.1, "optB88-vdW": -3.5, "rev-vdW-DF2": -3.5}, "agreement": "The slab's 3 methods with dispersion agree on the sign, and span 0.60 eV, or 15% of r²SCAN+rVV10's value."}], "states": [{"state": "the products on the surface", "energy_eV": -4.1, "height_of_its_Mo_above_the_undisturbed_layer's_highest_heavy_atom_Å": -0.1, "bonded_neighbours_Å": {"Mo140": "O141 1.79, O142 1.79, Cl143 2.31, Ru97 2.40, Ru98 2.80, Ru77 2.81"}, "bader_charges_e": {"Mo140": 1.83}, "work_function_eV": 4.21, "dipole_e_Å": 0.77}]}], "not_searched": ["No further reaction was searched, since in the learned potential the precursor reacts freely with the face itself."], "rates": {"celsius": [250, 400, 550], "gas_pressure_Pa": 10, "log10_collisions_with_a_site_per_second": [4.2, 4.2, 4.1], "the_whole_molecule": {"vibrations": "estimated", "entropy_of_adsorption_J_per_mol_K_at_400_C_and_1_bar": -181, "desorption": {"log10_prefactor_per_second_at_400_C": 17.4, "arrhenius_activation_energy_eV_at_400_C": {"r²SCAN+rVV10": 3.12, "rev-vdW-DF2": 2.6, "optB88-vdW": 2.62}, "log10_rate_constant_per_second": {"r²SCAN+rVV10": [-12.7, -6.0, -1.7], "rev-vdW-DF2": [-7.6, -2.0, 1.5], "optB88-vdW": [-7.9, -2.2, 1.3], "spread": [5.1, 4.0, 3.2]}}, "log10_share_of_sites_taken_if_it_did_not_react": {"r²SCAN+rVV10": [0.0, 0.0, 0.0], "rev-vdW-DF2": [0.0, 0.0, 0.0], "optB88-vdW": [0.0, 0.0, 0.0], "spread": [0.0, 0.0, 0.0]}}, "reactions": [{"equation": "MoO₂Cl₂ → MoO₂Cl* + Cl*", "note": "No barrier was found on the path to its product, so its rate is an upper limit.", "vibrations": "from the clean face and estimated", "log10_chance_that_a_colliding_molecule_reacts_before_it_leaves": {"r²SCAN+rVV10": [0.0, 0.0, 0.0], "rev-vdW-DF2": [0.0, 0.0, 0.0], "optB88-vdW": [0.0, 0.0, 0.0], "spread": [0.0, 0.0, 0.0]}, "log10_rate_per_site_per_second_if_it_were_the_only_reaction": {"r²SCAN+rVV10": [4.2, 4.2, 4.1], "rev-vdW-DF2": [4.2, 4.2, 4.1], "optB88-vdW": [4.2, 4.2, 4.1], "spread": [0.0, 0.0, 0.0]}}, {"equation": "MoO₂Cl₂ → its products* (Mo–Cl parted)", "note": "No barrier was found on the path to its product, so its rate is an upper limit.", "vibrations": "estimated", "log10_chance_that_a_colliding_molecule_reacts_before_it_leaves": {"r²SCAN+rVV10": [0.0, 0.0, 0.0], "rev-vdW-DF2": [0.0, 0.0, 0.0], "optB88-vdW": [0.0, 0.0, 0.0], "spread": [0.0, 0.0, 0.0]}, "log10_rate_per_site_per_second_if_it_were_the_only_reaction": {"r²SCAN+rVV10": [4.2, 4.2, 4.1], "rev-vdW-DF2": [4.2, 4.2, 4.1], "optB88-vdW": [4.2, 4.2, 4.1], "spread": [0.0, 0.0, 0.0]}}]}}, "on_the_layer_with_one_molecule_missing": {"the_layer_alone": {"room_above_the_roomiest_site_Å": 4.9, "work_function_eV": 4.07, "dipole_e_Å": 0.94}, "binding": {"value": {"quantity": "adsorption energy of the whole precursor, which is negative where it binds", "eV": {"r²SCAN+rVV10": -3.11, "optB88-vdW": -2.6, "rev-vdW-DF2": -2.61}, "agreement": "The slab's 3 methods with dispersion agree on the sign, and span 0.51 eV, or 16% of r²SCAN+rVV10's value."}, "held_by": "bonding of its Mo to the face's Ru, bonding of its O to the face's Ru and bonding of its Cl to the face's Ru", "shortest_distances_Å": {"its Cl to the face's Ru": 2.41, "its O to the face's Ru": 2.04, "its Mo to the face's Ru": 2.48}, "height_of_its_Mo_above_the_undisturbed_layer's_highest_heavy_atom_Å": 0.0, "bader_charge_of_the_bound_molecule_e": -1.0}, "reactions": [{"sort": "scission of its Mo–Cl bond", "equation": "MoO₂Cl₂ → MoO₂Cl* + Cl*", "outcome": "No barrier to the change of bonds was calculated, since in the learned potential this path's top lay over 0.4 eV under the gas, and the precursor didn't stay whole at its start.", "values": [{"quantity": "reaction energy with all the products on the surface, from the layer and the gas apart", "eV": {"r²SCAN+rVV10": -3.97, "optB88-vdW": -3.42, "rev-vdW-DF2": -3.44}, "agreement": "The slab's 3 methods with dispersion agree on the sign, and span 0.55 eV, or 14% of r²SCAN+rVV10's value."}], "states": [{"state": "the products on the surface", "energy_eV": -3.97, "lengths_Å": {"Mo127–Cl130": 4.48, "Cl130–Ru76": 2.45}, "height_of_its_Mo_above_the_undisturbed_layer's_highest_heavy_atom_Å": 0.0, "bonded_neighbours_Å": {"Ru76": "Cl130 2.45, 9 Ru at 2.57 to 2.72", "Mo127": "O129 1.70, O128 1.80, Cl131 2.36, Ru85 2.45, Ru90 2.86, Ru81 2.99", "Cl130": "Ru76 2.45, Ru96 2.53, Ru97 2.53"}, "bader_charges_e": {"Ru76": 0.1, "Mo127": 1.91, "Cl130": -0.52}, "work_function_eV": 4.36, "dipole_e_Å": 0.66}], "positions_Å": {"the products on the surface": "Ru76 12.15 0.76 12.30; Ru81 10.74 3.09 12.38; Ru85 13.54 3.09 12.33; Ru90 12.15 5.52 12.36; Ru96 13.47 -1.54 12.29; Ru97 10.79 -1.53 12.32; Mo127 12.69 3.75 14.54; O128 12.43 5.53 14.42; O129 13.87 3.25 15.66; Cl130 12.16 -0.69 14.28; Cl131 10.54 2.85 14.86"}}, {"sort": "the reaction of a pose as DFT relaxed it", "equation": "MoO₂Cl₂ → its products* (Mo–Cl parted)", "outcome": "A pose that the learned potential had reached from the gas, with springs keeping the precursor whole, reacted as DFT relaxed it. No barrier before that pose was searched for.", "values": [{"quantity": "reaction energy with all the products on the surface, from the layer and the gas apart", "eV": {"r²SCAN+rVV10": -4.21, "optB88-vdW": -3.62, "rev-vdW-DF2": -3.64}, "agreement": "The slab's 3 methods with dispersion agree on the sign, and span 0.59 eV, or 14% of r²SCAN+rVV10's value."}], "states": [{"state": "the products on the surface", "energy_eV": -4.21, "height_of_its_Mo_above_the_undisturbed_layer's_highest_heavy_atom_Å": 0.0, "bonded_neighbours_Å": {"Mo127": "O128 1.78, O129 1.78, Cl130 2.30, Ru90 2.38, Ru89 2.85, Ru85 2.89"}, "bader_charges_e": {"Mo127": 1.88}, "work_function_eV": 4.39, "dipole_e_Å": 0.64}]}], "not_searched": ["No further reaction was searched, since in the learned potential the precursor reacts freely with the face itself."], "rates": {"celsius": [250, 400, 550], "gas_pressure_Pa": 10, "log10_collisions_with_a_site_per_second": [4.2, 4.2, 4.1], "the_whole_molecule": {"vibrations": "estimated", "entropy_of_adsorption_J_per_mol_K_at_400_C_and_1_bar": -181, "desorption": {"log10_prefactor_per_second_at_400_C": 17.4, "arrhenius_activation_energy_eV_at_400_C": {"r²SCAN+rVV10": 2.99, "rev-vdW-DF2": 2.49, "optB88-vdW": 2.47}, "log10_rate_constant_per_second": {"r²SCAN+rVV10": [-11.4, -5.0, -0.9], "rev-vdW-DF2": [-6.6, -1.2, 2.2], "optB88-vdW": [-6.5, -1.1, 2.2], "spread": [4.9, 3.9, 3.1]}}, "log10_share_of_sites_taken_if_it_did_not_react": {"r²SCAN+rVV10": [0.0, 0.0, 0.0], "rev-vdW-DF2": [0.0, 0.0, 0.0], "optB88-vdW": [0.0, 0.0, 0.0], "spread": [0.0, 0.0, 0.0]}}, "reactions": [{"equation": "MoO₂Cl₂ → MoO₂Cl* + Cl*", "note": "No barrier was found on the path to its product, so its rate is an upper limit.", "vibrations": "from the clean face and estimated", "log10_chance_that_a_colliding_molecule_reacts_before_it_leaves": {"r²SCAN+rVV10": [0.0, 0.0, 0.0], "rev-vdW-DF2": [0.0, 0.0, 0.0], "optB88-vdW": [0.0, 0.0, 0.0], "spread": [0.0, 0.0, 0.0]}, "log10_rate_per_site_per_second_if_it_were_the_only_reaction": {"r²SCAN+rVV10": [4.2, 4.2, 4.1], "rev-vdW-DF2": [4.2, 4.2, 4.1], "optB88-vdW": [4.2, 4.2, 4.1], "spread": [0.0, 0.0, 0.0]}}, {"equation": "MoO₂Cl₂ → its products* (Mo–Cl parted)", "note": "No barrier was found on the path to its product, so its rate is an upper limit.", "vibrations": "estimated", "log10_chance_that_a_colliding_molecule_reacts_before_it_leaves": {"r²SCAN+rVV10": [0.0, 0.0, 0.0], "rev-vdW-DF2": [0.0, 0.0, 0.0], "optB88-vdW": [0.0, 0.0, 0.0], "spread": [0.0, 0.0, 0.0]}, "log10_rate_per_site_per_second_if_it_were_the_only_reaction": {"r²SCAN+rVV10": [4.2, 4.2, 4.1], "rev-vdW-DF2": [4.2, 4.2, 4.1], "optB88-vdW": [4.2, 4.2, 4.1], "spread": [0.0, 0.0, 0.0]}}]}}, "run_times": ["annealing of the layer with the learned potential PET-MAD and D3(BJ), 2 runs (126 to 139 atoms): 431 to 497 s each on 16 vCPUs (AMD EPYC).", "search for the precursor's poses on the layer with the learned potential PET-MAD and D3(BJ), 2 runs (131 to 144 atoms): 810 to 1,100 s each on 16 vCPUs (AMD EPYC, Intel Xeon).", "search for the precursor's reaction in the layer with the learned potential PET-MAD and D3(BJ), 2 runs (131 to 144 atoms): 1,826 to 2,310 s each on 16 vCPUs (AMD EPYC).", "r²SCAN+rVV10 relaxation of a molecule in the DFT code, with the learned potential PET-MAD choosing the steps (5 atoms): 22 s on 8 vCPUs (AMD EPYC).", "r²SCAN+rVV10 single point of a molecule in the DFT code, with a search for lower electronic states (5 atoms): 33 s on 8 vCPUs (AMD EPYC).", "r²SCAN+rVV10 relaxation, with the learned potential PET-MAD choosing the steps, 11 runs (126 to 144 atoms): 87 to 637 s each on 16 vCPUs (AMD EPYC).", "anneals by molecular dynamics, and relaxations with a learned potential, and not DFT, 2 runs (131 to 144 atoms): 79 to 155 s each on one shared H100.", "r²SCAN+rVV10 single point, with a search for lower electronic states, 8 runs (126 to 144 atoms): 1,377 to 2,208 s each on 16 vCPUs (AMD EPYC, Intel Xeon).", "rev-vdW-DF2 single point, with a search for lower electronic states, 8 runs (126 to 144 atoms): 528 to 1,074 s each on 16 vCPUs (AMD EPYC, Intel Xeon).", "optB88-vdW single point, with a search for lower electronic states, 8 runs (126 to 144 atoms): 508 to 864 s each on 16 vCPUs (AMD EPYC).", "rev-vdW-DF2 single point of a molecule in the DFT code, with a search for lower electronic states (5 atoms): 16 s on 8 vCPUs (AMD EPYC).", "optB88-vdW single point of a molecule in the DFT code, with a search for lower electronic states (5 atoms): 15 s on 8 vCPUs (AMD EPYC)."]}